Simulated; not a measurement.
{"formula": "Sr3Sc2O5Cl2", "space_group": "I4/mmm", "property": "spin–orbit splittings at the band edges", "method": {"name": "r²SCAN with spin–orbit coupling", "program": "dft", "known_error": "In our tests on 11 semiconductors with no atom heavier than tellurium, r²SCAN's split-off energies were typically 5% under the measured ones (in Carrier and Wei, arXiv:cond-mat/0403409), while its gaps are usually too narrow, and its spin splittings have had only one test against measurement (Sakano et al., arXiv:1205.3005)."}, "notes": ["The bands, and so the gap, were made self-consistent with spin–orbit coupling, with no atom moved.", "The crystal has an inversion, which with time reversal keeps every level twofold, so no band's spins are split.", "Coordinates of k are in the reciprocal axes of the conventional cell.", "The remaining notes are on the crystal's structure and ground state.", "The gap in r²SCAN is typically 20 to 30% too narrow, by our tests."], "structure": {"cell": {"a": 4.109, "c": 23.638}, "sites": [["Sr", "2a", 0, 0, 0], ["Sr", "4e", 0, 0, 0.1585], ["Sc", "4e", 0, 0, 0.4167], ["O", "2b", 0, 0, 0.5], ["O", "8g", 0, 0.5, 0.0942], ["Cl", "4e", 0, 0, 0.2948]], "relaxed_in": "r²SCAN", "starting_structure": "a calculated one, made by putting other elements into a structure from the Materials Project or the Crystallography Open Database and relaxing it with the learned potential PET-OMat"}, "values": {"r²SCAN_gap_without_the_coupling_eV": 4.6, "r²SCAN_gap_with_the_coupling_eV": 4.6, "valence_top_at": "near k = (0.5, 0.5, 0.25)", "conduction_bottom_at": "Γ", "valence_spin_splitting_meV": 0, "valence_spin_splitting_coefficient_α_eV_Å": 0, "conduction_spin_splitting_meV": 0, "conduction_spin_splitting_coefficient_α_eV_Å": 0}, "ground_state": {"method": "r²SCAN", "program": "dft", "energy_above_hull_meV_per_atom": 0, "magnetic_order": "none"}, "notes_on_the_results": {"notes": ["Without the coupling, neither edge is a threefold level that lies clear of the other bands, so no split-off energy is given."]}, "run_times": {"this_property": ["r²SCAN+SOC single point with band energies (12 atoms, 49 k-points, with a search for the band edges over many further k-points): 27 s on 16 vCPUs (Intel Xeon)."]}}